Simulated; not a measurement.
{"step": "HCOOH* → COOH* + H*", "covered_by": "CH2CHCHCH2*, 2 in the cell, or 2.0 a nm²", "face": "Ru(0001)", "about": "Part of a network of reactions for the thermal atomic layer deposition of Ru on itself. The slab was cut from the crystal at rev-vdW-DF2's lattice (a = 2.711, c = 4.276 Å), and is 6.4 Å thick, with its lowest 50% of atoms held. In rev-vdW-DF2's tests of this slab with Cl, CO and an adatom, a finer k-mesh than the energies' moved an energy of adsorption by up to 0.01 eV (0.5%), a wider cell (where the site was the same) by 0.01 eV (0.6%), and more held layers by 0.07 eV (3.3%), where the percentages are of those energies' mean size.", "method": "Plane-wave PAW DFT in our DFT code. rev-vdW-DF2 made the structures and vibrations, from starts that learned potentials proposed, and r²SCAN+rVV10, optB88-vdW and RPBE are single points on those structures. optB88-vdW is close kin to rev-vdW-DF2, so their agreement shows little. RPBE has no dispersion, so it binds large fragments too weakly, to the slab and to each other. A star marks what is adsorbed. Energies are electronic, with no zero-point energy unless they say so. PET-MAD ran with D3 dispersion. The slab is Ru64, with its lowest 32 atoms held, in a cell of 1.02 nm² by 22.5 Å, with a dipole correction. Its k-mesh is 2×2 shifted for structures and 3×3 shifted for energies, which are extrapolated from a Gaussian smearing of 0.2 eV. Each energy had a search for lower electronic states. rev-vdW-DF2's also tested for a magnet, and the other methods have spin only where it found one. In a bond or a structure the slab's atoms are marked (s) and the layer's (l), and z is from the slab's highest atom under the layer alone. Atoms count as bonded within 1.22 times the sum of their covalent radii plus 0.1 Å, and hollows of different stacking aren't told apart. Wavenumbers are with the slab held still, so by the reduced mass the stretch of a bond to one of its atoms is too low, by up to about half where that atom is much the lighter. The layer is held still too, so the stretch of a heavy atom's bond to one of its light atoms can be several times too low. The layer's copies are spectators, and whatever the equation names is added to them. Every structure has that same count, which stay whole on the slab but are arranged anew, and its energy is taken against the layer alone, as its own search arranged it, which needn't be the lowest way. What is added can squeeze the spectators into the rest of a small cell, which can cost more than on a wide face at this coverage. Only a metal atom that is added, bare or in a complex, may bond to spectators, and not if one of its ligands is their like. Any other bond to one counts as another species, and so as another step. Whether such a layer would form, or last at a process's temperature, isn't tested here. Each reactant and product is at its lowest found, in a cell of its own with the whole layer.", "the_layer_alone_in_rev-vdW-DF2": {"copies_by_their_bonds": {"C to 1 Ru (×2); C to 2 Ru; C to 3 Ru": 2}}, "search": "The learned potential PET-MAD began 18 scans and 40 guesses with the bonds half made, tried tops in 112 further arrangements of the spectators, and refined the lowest. DFT tried 3 of its lowest paths, and a lower one may exist. Moves between sites, of the spectators too, are taken to be faster than the step.", "known_errors": ["Against 15 barriers of small molecules on Ru, Rh, Ir and NiAl, derived from measurements (three are those of functionals that match molecular beams, one of them RPBE), the mean absolute error was 0.41 eV (46% of the mean size) in rev-vdW-DF2, 0.50 (55%) in r²SCAN+rVV10, 0.35 (39%) in optB88-vdW and 0.16 (18%) in RPBE. On average rev-vdW-DF2 put the 7 from the gas 0.56 eV (77%) too low, the 5 splittings on the surface 0.29 eV (31%) too low and the 3 recombinations 0.28 eV (22%) too high. In rev-vdW-DF2, 29 differences between them of over 0.2 eV (0.87 on average) were 58% off, and 86% had the right sign. So rev-vdW-DF2 missed our pass mark (0.2 eV and 25%, with differences under 50% off and 85% right in sign). RPBE met it. Trends between faces are barely tested. No measured case had a halogen, a precursor or a large ligand, or was on Mo or a silicide.", "That check is of clean faces. Among spectators only two values were checked, water's binding among O on Ru and CO's barrier to burning among O on Rh (with 0.44 of a layer, against the measured 0.5), and the mean absolute error was 0.18 eV (20% of the mean size) in rev-vdW-DF2, 0.33 (37%) in r²SCAN+rVV10, 0.18 (21%) in optB88-vdW and 0.27 (30%) in RPBE. These are too few for a pass.", "A lower arrangement may exist. A fragment that is no step's reactant has seldom had such a start.", "Of 161 random states and tops on covered faces, a search twice as long from another seed found one lower by over 0.1 eV for 29 (18%), by 1.12 eV at most, and only a higher one for 25. It found one for 1 of the 2 that had none.", "In 14 random cases with no spin in the narrower cells, VASP's r²SCAN+rVV10 gave the saddles' heights over their two ends within 0.008 eV of this program's on average (1.0% of their mean size), and 0.04 eV at worst."], "outcome": "The top is a saddle that was converged on DFT's forces, with a negative curvature along its mode. DFT relaxations from its two sides gave the structures before and after it. Those could stop at 0.05 eV/Å, so either may be a shelf and no true minimum.", "top_above_the_reactants_eV": {"covered": {"rev-vdW-DF2": 0.26, "r²SCAN+rVV10": 0.1, "optB88-vdW": 0.38, "RPBE": 0.6, "range": "0.50 eV, 149% of their mean size (0.28 eV without RPBE)"}, "clean": {"rev-vdW-DF2": 0.22, "r²SCAN+rVV10": 0.06, "optB88-vdW": 0.34, "RPBE": 0.55}}, "top_above_the_free_molecule_eV": {"covered": {"rev-vdW-DF2": -0.57, "r²SCAN+rVV10": -0.87, "optB88-vdW": -0.57, "RPBE": 0.55, "range": "1.42 eV, 222% of their mean size (0.30 eV without RPBE)", "signs": "differ, but only by RPBE's"}, "clean": {"rev-vdW-DF2": -0.62, "r²SCAN+rVV10": -0.96, "optB88-vdW": -0.52, "RPBE": 0.36}}, "top_above_the_products_eV": {"covered": {"rev-vdW-DF2": 1.12, "r²SCAN+rVV10": 1.08, "optB88-vdW": 1.16, "RPBE": 1.36, "range": "0.28 eV, 24% of their mean size (0.08 eV without RPBE)"}, "clean": {"rev-vdW-DF2": 0.96, "r²SCAN+rVV10": 0.91, "optB88-vdW": 0.98, "RPBE": 1.09}}, "reaction_energy_eV": {"covered": {"rev-vdW-DF2": -0.86, "r²SCAN+rVV10": -0.98, "optB88-vdW": -0.78, "RPBE": -0.75, "range": "0.23 eV, 27% of their mean size (0.20 eV without RPBE)", "signs": "agree"}, "clean": {"rev-vdW-DF2": -0.73, "r²SCAN+rVV10": -0.86, "optB88-vdW": -0.64, "RPBE": -0.55}}, "rise_of_the_top_from_the_clean_face_eV": {"rev-vdW-DF2": 0.04, "r²SCAN+rVV10": 0.09, "optB88-vdW": -0.05, "RPBE": 0.19, "range": "0.24 eV, of values near zero (0.14 eV without RPBE)", "signs": "differ"}, "rates": {"about": "By transition-state theory, at kT/h over the highest in free energy of the top and the two sides, with no tunnelling, diffusion or count of equivalent paths. Where two fragments meet, a constant is per site, and is to be multiplied by both coverages. The adsorbate's atoms vibrate harmonically on a rigid slab, with imaginary modes and those under 50 cm⁻¹ raised to that, which understates the entropy of what is loosely bound. They leave out the layer's own vibrations and the entropy of its arrangements.", "°C": [200, 300, 400], "forward": {"rev-vdW-DF2_zero_point_change_to_the_top_eV": -0.12, "rev-vdW-DF2_prefactor_over_the_top_at_300_°C_per_s": "2.1e+12", "log10_rate_constant_per_s": {"rev-vdW-DF2": [10.7, 11.1, 11.3], "r²SCAN+rVV10": [12.4, 12.4, 12.5], "optB88-vdW": [9.5, 10.0, 10.4], "RPBE": [7.1, 8.0, 8.7], "range": [5.3, 4.4, 3.8], "range_without_RPBE": [2.9, 2.4, 2.1]}}, "backward": {"rev-vdW-DF2_zero_point_change_to_the_top_eV": -0.04, "rev-vdW-DF2_prefactor_over_the_top_at_300_°C_per_s": "4.9e+12", "log10_rate_constant_per_s": {"rev-vdW-DF2": [1.1, 3.2, 4.6], "r²SCAN+rVV10": [1.5, 3.5, 4.9], "optB88-vdW": [0.7, 2.8, 4.3], "RPBE": [-1.4, 1.1, 2.9], "range": [2.9, 2.4, 2.0], "range_without_RPBE": [0.8, 0.7, 0.6]}}, "from_the_gas": {"about": "Of an ideal gas that is trapped at every collision, and then either leaves or takes this step, on 15 sites a nm². It assumes a free way to where the path begins, which may be a ready hole in the layer, so the real chance may be orders of magnitude lower.", "collisions_per_site_and_s_at_10_Pa": [12000.0, 11000.0, 10000.0], "log10_chance_per_collision_if_the_way_in_is_free": {"rev-vdW-DF2": [0.0, 0.0, -0.1], "r²SCAN+rVV10": [0.0, 0.0, 0.0], "optB88-vdW": [0.0, 0.0, -0.1], "RPBE": [-9.3, -8.4, -7.7], "range": [9.3, 8.4, 7.7], "range_without_RPBE": [0.0, 0.0, 0.1]}}}, "in_rev-vdW-DF2": {"apart": {"HCOOH*": "O to 1 Ru", "H*": "H to 3 Ru", "COOH*": "O to 1 Ru; C to 1 Ru"}, "along_the_path": {"before": {"eV_against_the_top_on_the_structures_mesh": -0.11, "parting_C2–H3_Å": 1.12, "bonded": "O to 1 Ru (×2); C to 1 Ru"}, "top": {"eV_against_the_top_on_the_structures_mesh": 0.0, "parting_C2–H3_Å": 1.43, "bonded": "O to 1 Ru (×2); C to 3 Ru; H to 1 Ru"}, "after": {"eV_against_the_top_on_the_structures_mesh": -0.64, "parting_C2–H3_Å": 2.61, "bonded": "O to 1 Ru (×2); C to 3 Ru; H to 3 Ru"}}, "at_the_top": {"bonds_to_the_slab_Å": {"O1–Ru(s)": [2.19], "C2–Ru(s)": [2.07, 2.3, 2.53], "H3–Ru(s)": [1.72], "O4–Ru(s)": [2.37]}, "own_bonds_Å": {"O1–C2": 1.28, "C2–O4": 1.43, "O4–H5": 0.98}, "bader_charge_e": -0.64, "bader_charges_e": {"O1": -1.11, "C2": 0.97, "H3": -0.03, "O4": -1.03, "H5": 0.56}, "work_function_eV": {"the_layer_alone": 3.98, "with_it": 3.88}, "wavenumbers_cm-1": "537i 119 136 204 248 317 518 561 640 702 848 1156 1337 1731 3494", "to_the_nearest_spectators_Å": ["O1–H(l) 2.43", "O4–H(l) 2.45"], "structure_Å": "O1 0.00 0.00 2.10; C2 -0.03 -1.19 1.63; H3 1.21 -1.90 1.77; O4 -1.03 -2.02 2.22; H5 -1.58 -1.40 2.76; Ru(s) -0.32 0.36 -0.05; Ru(s) 1.05 -2.02 0.07; Ru(s) -1.72 -2.04 -0.06; H(l) -1.03 2.15 2.55; H(l) -1.09 -4.46 2.34"}}, "doubts": ["The barrier to getting through the layer from the gas has no estimate here, and may be what limits this step."], "run_times": ["a search for a fragment's layers with the learned potential PET-MAD (124 atoms): 1,649 s on 16 vCPUs (AMD EPYC).", "anneals by molecular dynamics, and relaxations with a learned potential, and not DFT (84 atoms): 85 s on one shared H100.", "relaxations with a learned potential, and not DFT (84 atoms): 1 s on one shared H100.", "rev-vdW-DF2 relaxation of a slab in our DFT code, 4 runs (84 atoms): 66 to 121 s each on 16 vCPUs (AMD EPYC).", "rev-vdW-DF2 single point on a slab in our DFT code, with a search for lower electronic states, 4 runs (84 to 89 atoms): 41 to 842 s each on 16 vCPUs (AMD EPYC, Intel Xeon).", "a search for a fragment's poses with the learned potential PET-MAD (69 atoms): 489 s on 16 vCPUs (AMD EPYC).", "a search for a step's saddles with the learned potential PET-MAD, 2 runs (69 to 89 atoms): 1,290 to 2,100 s each on 16 vCPUs (AMD EPYC).", "a search for a fragment's poses among spectators with the learned potential PET-MAD (89 atoms): 289 s on 16 vCPUs (AMD EPYC).", "rev-vdW-DF2 search for a saddle and its ends in our DFT code, with the learned potential PET-MAD choosing the steps (89 atoms): 1,399 s on 16 vCPUs (Intel Xeon).", "r²SCAN+rVV10 single point on a slab in our DFT code, with a search for lower electronic states, 2 runs (84 to 89 atoms): 150 to 284 s each on 16 vCPUs (AMD EPYC, Intel Xeon).", "optB88-vdW single point on a slab in our DFT code, with a search for lower electronic states, 2 runs (84 to 89 atoms): 76 to 83 s each on 16 vCPUs (AMD EPYC, Intel Xeon).", "RPBE single point on a slab in our DFT code, with a search for lower electronic states, 2 runs (84 to 89 atoms): 57 to 71 s each on 16 vCPUs (AMD EPYC, Intel Xeon).", "rev-vdW-DF2 force constants of an adsorbate by finite differences in our DFT code (89 atoms): 974 s on 16 vCPUs (Intel Xeon)."]}